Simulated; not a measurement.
{"fragment": "N2", "formula": "N2", "covered_by": "Cl*, 7 in the cell, or 7.0 a nm²", "face": "Rh(111)", "about": "Part of a network of reactions for the thermal atomic layer deposition of Rh on itself. The slab was cut from the crystal at rev-vdW-DF2's lattice (a = 3.811 Å), and is 6.6 Å thick, with its lowest 50% of atoms held. In rev-vdW-DF2's tests of this slab with Cl, CO and an adatom, a finer k-mesh than the energies' moved an energy of adsorption by up to 0.01 eV (0.6%), a wider cell (where the site was the same) by 0.04 eV (2.1%), and more held layers by 0.06 eV (3.0%), where the percentages are of those energies' mean size. The clean slab has no moment in rev-vdW-DF2, but r²SCAN+rVV10 has a magnetic state that is 3 meV an atom lower, which isn't used.", "method": "Plane-wave PAW DFT in our DFT code. rev-vdW-DF2 made the structures and vibrations, from starts that learned potentials proposed, and r²SCAN+rVV10, optB88-vdW and RPBE are single points on those structures. optB88-vdW is close kin to rev-vdW-DF2, so their agreement shows little. RPBE has no dispersion, so it binds large fragments too weakly, to the slab and to each other. A star marks what is adsorbed. Energies are electronic, with no zero-point energy unless they say so. PET-MAD ran with D3 dispersion. The slab is Rh64, with its lowest 32 atoms held, in a cell of 1.01 nm² by 25 Å, with a dipole correction. Its k-mesh is 2×2 shifted for structures and 3×3 shifted for energies, which are extrapolated from a Gaussian smearing of 0.2 eV. Each energy had a search for lower electronic states. rev-vdW-DF2's also tested for a magnet, and the other methods have spin only where it found one. In a bond or a structure the slab's atoms are marked (s) and the layer's (l), and z is from the slab's highest atom under the layer alone. Atoms count as bonded within 1.22 times the sum of their covalent radii plus 0.1 Å, and hollows of different stacking aren't told apart. Wavenumbers are with the slab held still, so by the reduced mass the stretch of a bond to one of its atoms is too low, by up to about half where that atom is much the lighter. The layer is held still too, so the stretch of a heavy atom's bond to one of its light atoms can be several times too low. The layer's copies are spectators, and whatever the equation names is added to them. Every structure has that same count, which stay whole on the slab but are arranged anew, and its energy is taken against the layer alone, as its own search arranged it, which needn't be the lowest way. What is added can squeeze the spectators into the rest of a small cell, which can cost more than on a wide face at this coverage. Only a metal atom that is added, bare or in a complex, may bond to spectators, and not if one of its ligands is their like. Any other bond to one counts as another species, and so as another step. Whether such a layer would form, or last at a process's temperature, isn't tested here.", "the_layer_alone_in_rev-vdW-DF2": {"copies_by_their_bonds": {"Cl to 2 Rh": 5, "Cl to 3 Rh": 2}}, "known_errors": ["Against 9 binding energies of H, O and small molecules on Ru, Rh and Ir, derived from measurements, the mean absolute error was 0.33 eV (29% of the mean size) in rev-vdW-DF2, 0.49 (43%) in r²SCAN+rVV10, 0.33 (29%) in optB88-vdW and 0.29 (25%) in RPBE. In rev-vdW-DF2, all of them were too strong. RPBE's error is mostly that of NH₃ and two alkanes, which it binds too weakly or not at all. In rev-vdW-DF2, 7 differences between them of over 0.2 eV (0.61 on average) were 25% off, and 100% had the right sign. So rev-vdW-DF2 missed our pass mark (0.2 eV and 25%, with differences under 50% off and 85% right in sign). Trends between faces are barely tested. No measured case had a halogen, a precursor or a large ligand, or was on Mo or a compound.", "That check is of clean faces. Among spectators only two values were checked, water's binding among O on Ru and CO's barrier to burning among O on Rh (with 0.44 of a layer, against the measured 0.5), and the mean absolute error was 0.18 eV (20% of the mean size) in rev-vdW-DF2, 0.33 (37%) in r²SCAN+rVV10, 0.18 (21%) in optB88-vdW and 0.27 (30%) in RPBE. These are too few for a pass.", "A lower arrangement may exist. A fragment that is no step's reactant has seldom had such a start.", "Of 161 random states and tops on covered faces, a search twice as long from another seed found one lower by over 0.1 eV for 29 (18%), by 1.12 eV at most, and only a higher one for 25. It found one for 1 of the 2 that had none.", "In 14 random cases with no spin in the narrower cells, VASP's r²SCAN+rVV10 gave the saddles' heights over their two ends within 0.008 eV of this program's on average (1.0% of their mean size), and 0.04 eV at worst."], "search": "The learned potential PET-MAD relaxed 56 starts, and then 32 changes to the lowest. Another learned potential relaxed the lowest again. DFT relaxed 5 of the proposed structures.", "reaction": "N2(g) → N2*", "its_energy_eV": {"covered": {"rev-vdW-DF2": -0.1, "r²SCAN+rVV10": -0.12, "optB88-vdW": -0.15, "RPBE": 0.04, "range": "0.19 eV, 185% of their mean size (0.05 eV without RPBE)", "signs": "differ, but only by RPBE's"}, "clean": {"rev-vdW-DF2": -0.64, "r²SCAN+rVV10": -0.76, "optB88-vdW": -0.63, "RPBE": -0.21}}, "rise_from_the_clean_face_eV": {"rev-vdW-DF2": 0.54, "r²SCAN+rVV10": 0.64, "optB88-vdW": 0.48, "RPBE": 0.25, "range": "0.39 eV, 82% of their mean size (0.16 eV without RPBE)", "signs": "agree"}, "in_rev-vdW-DF2": {"bonded": "it lies clear of the slab", "bonded_on_the_clean_face": "N to 1 Rh", "bonds_to_the_slab_Å": "none, and the nearest contact is 4.69 Å", "own_bonds_Å": {"N1–N2": 1.1}, "bader_charge_e": -0.01, "bader_charges_e": {"N1": -0.0, "N2": -0.0}, "work_function_eV": {"the_layer_alone": 5.65, "with_it": 5.65}, "wavenumbers_cm-1": "18 25 42 50 61 2349", "to_the_nearest_spectators_Å": ["N1–Cl(l) 3.50", "N2–Cl(l) 3.53", "N2–Cl(l) 3.57"], "structure_Å": "N1 0.00 0.00 4.59; N2 1.05 -0.33 4.56; Cl(l) -1.61 -1.69 1.98; Cl(l) 1.65 1.97 1.95; Cl(l) 1.87 -2.66 1.99"}, "notes": ["N2* is bound differently on the clean face (N to 1 Rh), so the two faces' values are of unlike states."], "run_times": ["a search for a fragment's layers with the learned potential PET-MAD (80 atoms): 1,320 s on 16 vCPUs (AMD EPYC).", "anneals by molecular dynamics, and relaxations with a learned potential, and not DFT (71 atoms): 82 s on one shared H100.", "relaxations with a learned potential, and not DFT, 2 runs (71 to 73 atoms): 2 s each on one shared H100.", "rev-vdW-DF2 relaxation of a slab in our DFT code, 9 runs (71 to 73 atoms): 32 to 165 s each on 16 vCPUs (AMD EPYC, Intel Xeon).", "rev-vdW-DF2 single point on a slab in our DFT code, with a search for lower electronic states, 4 runs (71 to 73 atoms): 25 to 684 s each on 16 vCPUs (AMD EPYC).", "a search for a fragment's poses with the learned potential PET-MAD (66 atoms): 75 s on 16 vCPUs (AMD EPYC).", "a search for a fragment's poses among spectators with the learned potential PET-MAD (73 atoms): 166 s on 16 vCPUs (AMD EPYC).", "r²SCAN+rVV10 single point on a slab in our DFT code, with a search for lower electronic states, 2 runs (71 to 73 atoms): 118 to 206 s each on 16 vCPUs (AMD EPYC).", "optB88-vdW single point on a slab in our DFT code, with a search for lower electronic states, 2 runs (71 to 73 atoms): 50 to 52 s each on 16 vCPUs (AMD EPYC).", "RPBE single point on a slab in our DFT code, with a search for lower electronic states, 2 runs (71 to 73 atoms): 26 to 84 s each on 16 vCPUs (AMD EPYC, Intel Xeon).", "rev-vdW-DF2 force constants of an adsorbate by finite differences in our DFT code (73 atoms): 249 s on 16 vCPUs (Intel Xeon)."]}